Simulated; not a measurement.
{"formula": "KNaPbF6", "space_group": "P-31c", "property": "spin–orbit splittings at the band edges", "method": {"name": "r²SCAN with spin–orbit coupling", "program": "dft", "known_error": "In our tests on 11 semiconductors with no atom heavier than tellurium, r²SCAN's split-off energies were typically 5% under the measured ones (in Carrier and Wei, arXiv:cond-mat/0403409), while its gaps are usually too narrow, and its spin splittings have had only one test against measurement (Sakano et al., arXiv:1205.3005)."}, "notes": ["The bands, and so the gap, were made self-consistent with spin–orbit coupling, with no atom moved.", "The crystal has an inversion, which with time reversal keeps every level twofold, so no band's spins are split.", "The remaining notes are on the crystal's structure and ground state.", "The gap of a halide in r²SCAN is typically 25 to 35% too narrow, by our tests."], "caution": "The crystal's structure or ground state is in some doubt; see the notes after the results.", "structure": {"cell": {"a": 5.865, "c": 10.874}, "sites": [["K", "2b", 0, 0, 0], ["Na", "2c", "1/3", "2/3", 0.25], ["Pb", "2d", "2/3", "1/3", 0.25], ["F", "12i", 0.0282, 0.3814, 0.6447]], "relaxed_in": "r²SCAN", "starting_structure": "a calculated one from the Alexandria database"}, "values": {"r²SCAN_gap_without_the_coupling_eV": 4.56, "r²SCAN_gap_with_the_coupling_eV": 4.57, "valence_top_at": "M", "conduction_bottom_at": "Γ", "valence_spin_splitting_meV": 0, "valence_spin_splitting_coefficient_α_eV_Å": 0, "conduction_spin_splitting_meV": 0, "conduction_spin_splitting_coefficient_α_eV_Å": 0}, "ground_state": {"method": "r²SCAN", "program": "dft", "energy_above_hull_meV_per_atom": 18, "magnetic_order": "none"}, "notes_on_the_results": {"notes": ["Without the coupling, neither edge is a threefold level that lies clear of the other bands, so no split-off energy is given.", "The remaining notes are on the crystal's structure and ground state.", "The crystal lies 18 meV per atom above another structure of this formula, one built by analogy with a form of KNaSnF₆, in space group Pna2_1."]}, "run_times": {"this_property": ["r²SCAN+SOC single point with band energies (18 atoms, 48 k-points, with a search for the band edges over many further k-points): 8 s on 16 vCPUs (AMD EPYC)."]}}